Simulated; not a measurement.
{"formula": "HgS", "space_group": "F-43m", "property": "point defect", "of": {"defect": "Hg on S's site"}, "method": {"name": "r²SCAN+rVV10 supercell at one k-point, searched from several starting structures in PBEsol, corrected for its size, and set against HSE06's band edges", "program": "VASP 6.6.1, with our DFT code for the band edges and the permittivity, and pydefect 0.10.1 for the correction", "known_error": "This sort of defect wasn't checked systematically, but donors' levels deeper than 0.1 eV were 0.4 eV from measured ones on average, and anion vacancies' 0.6 eV; formation energies were 0.5 eV off for Schottky and Frenkel pairs, nearly all in halides, and a like calculation of neutral oxygen vacancies was 0.8 eV off; those tests had no host whose gap r²SCAN closes."}, "notes": ["The remaining notes are on the crystal's structure and ground state.", "A real form can lie above another if it is made at high pressure or temperature. DFT can also misrank two forms, as r²SCAN puts rutile above anatase, and hcp Co above bcc."], "caution": "Some of these results are doubtful; see the notes after them.", "values": {"stable_charges": null, "transition_levels": null, "formation_energy_with_fermi_level_at_valence_band_top_eV": null, "formation_energy_with_fermi_level_in_mid_gap_eV": null}, "structure": {"cell": {"a": 5.895}, "sites": [["Hg", "4a", 0, 0, 0], ["S", "4c", 0.25, 0.25, 0.25]], "relaxed_in": "r²SCAN+rVV10", "starting_structure": "a measured one from the Crystallography Open Database"}, "ground_state": {"method": "r²SCAN+rVV10", "program": "our DFT code", "energy_above_hull_meV_per_atom": 42, "magnetic_order": "none"}, "notes_on_the_results": {"notes": ["Charges from +2 to −4 were calculated, in a supercell of 54 atoms whose images lie 12.5 Å apart. There, at one mean-value k-point, away from Γ, VASP relaxed 20 defect structures with PBEsol, and then, with r²SCAN+rVV10, the best at each charge that the defect held. A relaxation stops, often at its first step in the second functional, once it is predicted to gain under 4 meV more in the first or 8 meV in the second, and that gain is counted. One that runs out of steps may have up to 50 meV left. The size correction (after Kumagai and Oba) uses a static permittivity of 18.9, from our DFT code's perturbation theory with r²SCAN. That functional gives this crystal next to no gap, so the permittivity is a rough one, from a coarse k-mesh that avoids the points of high symmetry, and with the response to a field in HSE06.", "The band edges are HSE06's, by our DFT code, 0.4 eV apart. Aligned by the mean electrostatic potential, HSE06's valence-band top lies 0.32 eV below r²SCAN+rVV10's, and its conduction-band bottom 0.07 eV above r²SCAN+rVV10's, whose gap is 0.00 eV with the supercell's settings. Since its bands meet or nearly do, r²SCAN+rVV10's edges needn't be the same states as HSE06's, so whatever rests on them is rough. Spin–orbit coupling is left out, and may narrow that gap by up to a few tenths of an eV. Unless it is said below, a deep level stays put while those edges move, so its depth changes by that edge's shift.", "The defect's levels aren't settled, since at a charge of −4 the whole cell rearranged. Started from the same rearrangement, the perfect supercell gains nothing that matters in PBEsol, so the rearrangement is the defect's own, and reaches too far for this cell.", "The study goes on without counting those runs of the defect, so none of the numbers below is settled. That leaves no calculated state at a charge of −4, though one there may be stable. It may lie far lower, so any formation energy below may be far too high, and any charge beyond those that were calculated is a guess. As the Fermi level rises through the gap, the defect's charge goes from +2 to +1, then 0. (+2/+1) is shallow: no deeper state of its electron was found, and a hydrogen-like model with a calculated band mass of 0.078 free-electron masses binds it by roughly 0.012 eV. (+1/0) is shallow: no deeper state of its electron was found, and a hydrogen-like model with a calculated band mass of 0.078 free-electron masses binds it by under 0.01 eV.", "At a charge of +2, it has 4 Hg at 3.04 to 3.12 Å, where S had 4 Hg at 2.55 Å.", "Formation energy, not settled: −0.21 eV with the Fermi level in mid-gap (−0.60 eV at the valence-band top and 0.17 eV at the conduction-band bottom), under the conditions of growth that favour the defect most, with chemical potentials, counted from the elements at 0 K, of 0.00 eV for Hg and −0.40 eV for S, in equilibrium with elemental Hg. Under the conditions that favour it least, it costs 0.80 eV more. Where the energy is below zero, the defect would form until it had moved the Fermi level.", "At a charge of −4 at least one starting structure didn't settle, or rearranged the whole cell, and is left out.", "With so narrow a gap in r²SCAN the bands are far from parabolic, so the band mass is rough, and so is a shallow level's depth. Only the nearest neighbours are listed, so longer bonds may be left out.", "The remaining notes are on the crystal's structure and ground state.", "The crystal lies 42 meV per atom above another structure of this formula, a measured one (COD 9012082) in space group P3_221.", "The ground state's bands, in r²SCAN+rVV10, touch or overlap only slightly, and that functional can close a real gap."]}, "run_times": {"this_property": ["Our DFT code, r²SCAN single point, 2 runs (2 atoms): 3 s (6×6×6 k-mesh) and 6 s (16×16×16 k-mesh) on 4 vCPUs (AMD EPYC).", "Our DFT code, r²SCAN single point with band energies, 4 runs (2 atoms): from 3 s (1,024 k-points, bands at 2 k-points) to 8 s (1,024 k-points, bands at 413 k-points) on 4 vCPUs (AMD EPYC), summing to 21 s.", "Our DFT code, HSE06 single point (2 atoms, 7×7×7 k-mesh): 6 s on 16 vCPUs (AMD EPYC).", "Our DFT code, HSE06 single point with band energies, 2 runs (2 atoms, 7×7×7 k-mesh, bands at 2 k-points): 10 to 11 s each on 16 vCPUs (AMD EPYC).", "Our DFT code, r²SCAN DFPT permittivity and Born charges with their ground state, stopped by an error (2 atoms, 6×6×6 k-mesh): 4 s on 16 vCPUs (AMD EPYC).", "Our DFT code, HSE06 DFPT permittivity and Born charges with their ground state (2 atoms, 6×6×6 k-mesh): 3.8 min on 16 vCPUs (AMD EPYC).", "Our DFT code, r²SCAN DFPT Γ-point phonons with their ground state (2 atoms, 6×6×6 k-mesh): 19 s on 4 vCPUs (AMD EPYC).", "pydefect, finite-size charge corrections, 19 runs: 2 to 3 s each on 4 vCPUs (AMD EPYC), summing to 52 s.", "Its runs, timed or not, include those on the perfect crystal, and any on an element, but not those behind its hull of competing phases."]}}